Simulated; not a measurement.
{"formula": "ZnSe", "crystal": "ZnSe", "space_group": "F-43m", "property": "how much a point defect lowers the lattice thermal conductivity", "of": {"defect": "N on Se's site", "site": "4c (0.25, 0.25, 0.25)", "charge": -1, "unpaired_electrons": 0, "guest's_distance_from_that_site_in_r²SCAN_Å": 0.0, "masses_amu": {"N": 14.0, "Se": 79.0}, "1e20_per_cm3_as_percent_of_the_atoms": 0.23}, "series": ["Defects on Se's site in ZnSe, at a charge of −1, as scatterers of heat", "N on Se's site in ZnSe, at each charge, as a scatterer of heat", "N on Se's site in different crystals, at a charge of −1, as a scatterer of heat"], "method": {"programs": "VASP 6.6.1 for the forces, phono3py 4.13 for three-phonon scattering and the Boltzmann equation, FourPhonon 1.3 for four-phonon scattering, and our own scripts for the sum over the three lowest branches, isotope scattering (by Tamura's formula), relaxations, force constants and T-matrix", "steps": ["The defect's spin and starting structure were taken from a separate search of ours in VASP, among several structures. By that search's energies in r²SCAN, set against HSE06's band edges, this is its stable charge for Fermi levels from 0.11 to 2.42 eV above the valence-band top, in a gap of 2.42 eV.", "It was relaxed in r²SCAN in supercells of 64 and 216 sites, and from r²SCAN's structure in HSE06 and in PBEsol in 64, each at that method's own lattice constants, in a uniform background charge. Since one k-point can distort a defect in the small supercell, r²SCAN relaxed it there with 4 symmetric ones, and the force that one alone then leaves was taken out of the other two methods' relaxations. Its distances and stretching constants are given for the large supercell in r²SCAN, and for the small one in the other two.", "In each of those, force constants were calculated for the guest and its first neighbours, and for any far-moved or spin-bearing atoms and their neighbours, by moves of ±0.02 Å, with symmetry used for equivalent atoms. HSE06 and PBEsol take the change from the small supercell to the large one from r²SCAN. Further out, to about 11 Å, the change in the force constants comes from the defect's strain and the pure crystal's third-order constants.", "Each phonon's rate of scattering is the T-matrix's, which holds to all orders for one defect in an endless crystal (after Mingo and others, 2010). It's averaged over the defect's orientations, multiplied by the concentration, and added to the phonon's other rates. A rate that is given for a frequency is a weighted mean over the phonons within about 12% of it, each scaled to it as the fourth power (or within about 20% and as the square, for the pure crystal's). So near a sharp resonance it can be far from the rate at that very frequency. Mass and bonds interfere, so their separate parts don't add up to the whole. A resonance here is a frequency at which one scattering channel's phase shift rises through an odd multiple of π/2, where that channel scatters as strongly as it can. It may be sharp or very broad, and is counted only if the shift goes on by at least 0.1π before it falls back. The shifts are found with the crystal's spectrum smoothed over about 0.2% of its highest frequency, so a resonance that needs a sharper feature of that spectrum, such as a flat band's edge, isn't counted. In 200 tests on coarser grids of frequencies and wavevectors, 96% gave the same result within 3%. In the others the lowest resonance moved by up to 60%, or was found on only one grid.", "The pure crystal was relaxed in each method, at 0 K and with no thermal expansion. HSE06's was relaxed in r²SCAN with the hybrid's change in the forces and stress added, as found in a supercell of 64 atoms.", "Its harmonic force constants come from moving each atom by ±0.02 Å, in r²SCAN in a supercell of 216 atoms. HSE06's and PBEsol's are those, plus the method's own difference from r²SCAN in 64 atoms. Each supercell has one k-point, away from Γ, and a cutoff of 420 eV. The dipoles' long-range part has VASP's Born charges in PBEsol, and the electronic permittivity in r²SCAN from our DFT code. It's multiplied by 1.04 in HSE06 and 0.86 in PBEsol, as fitted to their distant force constants.", "Its third- and fourth-order constants were fitted to the forces in small, randomly shaken supercells, in r²SCAN and in PBEsol. HSE06 has no fit of its own. It takes r²SCAN's, with the third order multiplied by 0.97, the ratio of the two methods' cubic forces in one shaken supercell.", "The conductivity is the lattice's alone, with three-phonon, four-phonon and natural isotope scattering, and is a mean over directions unless one is named. Relaxation times were summed over a mesh of 29,791 wavevectors, except in the three lowest branches, which our own script summed over 6,000 distinct ones that crowd towards Γ. There the three- and four-phonon rates are interpolated, with the three-phonon ones near Γ calculated on meshes two and four times as fine. For longer waves than were calculated, both are taken to fall as the square of the frequency. What the full solution of the Boltzmann equation adds to the relaxation times' result was taken from a mesh of 9,261 wavevectors, and the tunnelling between branches was added."], "known_error": "This method missed our pass mark against measurements at 300 K. For 11 impurities that give few free carriers, r²SCAN's added thermal resistivity is typically off by a factor of 1.6, either way, where the mark was 1.5. The worst three are off by 2.5 to 3, and the conductivity itself typically by 22%. Of 21 pairs of their samples that differ clearly, 15 are in the right order. A twelfth impurity gave no result. It's much worse for dopants that give free carriers. For five in Si, 3C-SiC and GaN, the measured added resistivity is typically four times r²SCAN's, and can be far more, probably because the carriers' own scattering is left out. So these values aren't those of a crystal with that many free carriers. The change in the force constants is cut off beyond the nearest atoms, in every method alike. Against r²SCAN's own forces for a frozen sound wave, on ten dopants, that put the bonds' part of the scattering off by about 10% in the middle of the acoustic band, and by a typical factor of 1.5 (2.7 at worst) at the lowest frequencies tested, either way. Against published calculations of 12 defects, r²SCAN's added resistivity is within 40% for nine. For three shallow dopants it's about two to four times smaller than theirs, which we haven't explained."}, "results": {"r²SCAN": {"mean_conductivity_at_300_K_without_free_carriers_W_per_m_K": {"pure": 18.6, "1e17 per cm³": 18.6, "1e18 per cm³": 18.6, "1e19 per cm³": 18.1, "1e20 per cm³": 15.1, "1e21 per cm³": 8.68}, "defects_per_cm3_that_lower_it_by": {"a tenth": 4.1e+19, "half": 8e+20}, "with_1e20_defects_per_cm3": {"fall_at_300_K_percent": 19, "added_thermal_resistivity_at_300_K_m_K_per_kW": 12, "conductivity_at_300_K_with_part_of_the_scattering_W_per_m_K": {"the change of mass alone": 17.1, "the change of the bonds alone": 15.5}, "other_conductivities_W_per_m_K": {"at 200 K": {"pure": 30.1, "with_defects": 22.5}, "at 400 K": {"pure": 13.2, "with_defects": 11.3}, "at 600 K": {"pure": 8.05, "with_defects": 7.28}, "with boundaries that limit free paths to 20 nm, at 300 K": {"pure": 4.23, "with_defects": 3.49}, "with boundaries that limit free paths to 100 nm, at 300 K": {"pure": 8.59, "with_defects": 6.7}, "with boundaries that limit free paths to 1000 nm, at 300 K": {"pure": 14.4, "with_defects": 11.2}}, "below_which_half_of_the_heat_is_carried_by_relaxation_times_at_300_K": {"frequency_THz": {"pure": 1.4}, "free_path_nm": {"pure": 110}}, "mean_scattering_rates_of_phonons_at_300_K_per_ns": {"0.5 THz": {"by_the_defects": 0.032, "by_their_mass_alone": 0.017, "by_their_bonds_alone": 0.014, "in_the_pure_crystal": 4.4}, "1 THz": {"by_the_defects": 0.77, "by_their_mass_alone": 0.29, "by_their_bonds_alone": 0.45, "in_the_pure_crystal": 9.2}, "1.5 THz": {"by_the_defects": 5.6, "by_their_mass_alone": 1.7, "by_their_bonds_alone": 4.7, "in_the_pure_crystal": 32}, "2 THz": {"by_the_defects": 30, "by_their_mass_alone": 7.5, "by_their_bonds_alone": 29, "in_the_pure_crystal": 72}}}, "lowest_resonance": {"frequency_THz": 2.9}, "the_guest's_neighbours": [{"to": "4 Zn", "distance_Å": 1.96, "stretching_constant_eV_per_Å2": 7.6}], "Se's_neighbours_in_the_pure_crystal": [{"to": "4 Zn", "distance_Å": 2.45, "stretching_constant_eV_per_Å2": 3.9}], "principal_stiffnesses_against_moving_that_atom_alone_eV_per_Å2": {"N": [14.6, 14.6, 14.6], "Se in the pure crystal": [8.8, 8.8, 8.8]}}, "HSE06": {"mean_conductivity_at_300_K_without_free_carriers_W_per_m_K": {"pure": 17.9, "1e17 per cm³": 17.9, "1e18 per cm³": 17.8, "1e19 per cm³": 17.3, "1e20 per cm³": 14.4, "1e21 per cm³": 8.2}, "defects_per_cm3_that_lower_it_by": {"a tenth": 4e+19, "half": 7.6e+20}, "with_1e20_defects_per_cm3": {"fall_at_300_K_percent": 19, "added_thermal_resistivity_at_300_K_m_K_per_kW": 13, "conductivity_at_300_K_with_part_of_the_scattering_W_per_m_K": {"the change of mass alone": 16.4, "the change of the bonds alone": 14.6}, "other_conductivities_W_per_m_K": {"at 200 K": {"pure": 29.0, "with_defects": 21.5}, "at 400 K": {"pure": 12.7, "with_defects": 10.8}, "at 600 K": {"pure": 7.69, "with_defects": 6.95}, "with boundaries that limit free paths to 20 nm, at 300 K": {"pure": 4.2, "with_defects": 3.44}, "with boundaries that limit free paths to 100 nm, at 300 K": {"pure": 8.48, "with_defects": 6.58}, "with boundaries that limit free paths to 1000 nm, at 300 K": {"pure": 14.0, "with_defects": 10.9}}, "below_which_half_of_the_heat_is_carried_by_relaxation_times_at_300_K": {"frequency_THz": {"pure": 1.5}, "free_path_nm": {"pure": 100}}, "mean_scattering_rates_of_phonons_at_300_K_per_ns": {"0.5 THz": {"by_the_defects": 0.033, "by_their_mass_alone": 0.017, "by_their_bonds_alone": 0.015, "in_the_pure_crystal": 4.5}, "1 THz": {"by_the_defects": 0.75, "by_their_mass_alone": 0.3, "by_their_bonds_alone": 0.46, "in_the_pure_crystal": 9.8}, "1.5 THz": {"by_the_defects": 5.4, "by_their_mass_alone": 1.7, "by_their_bonds_alone": 5.0, "in_the_pure_crystal": 32}, "2 THz": {"by_the_defects": 30, "by_their_mass_alone": 7.6, "by_their_bonds_alone": 30, "in_the_pure_crystal": 69}}}, "lowest_resonance": {"frequency_THz": 2.9}, "the_guest's_neighbours": [{"to": "4 Zn", "distance_Å": 1.98, "stretching_constant_eV_per_Å2": 6.9}], "Se's_neighbours_in_the_pure_crystal": [{"to": "4 Zn", "distance_Å": 2.47, "stretching_constant_eV_per_Å2": 3.8}], "principal_stiffnesses_against_moving_that_atom_alone_eV_per_Å2": {"N": [14.6, 14.6, 14.6], "Se in the pure crystal": [8.6, 8.6, 8.6]}}, "PBEsol": {"mean_conductivity_at_300_K_without_free_carriers_W_per_m_K": {"pure": 18.7, "1e17 per cm³": 18.7, "1e18 per cm³": 18.6, "1e19 per cm³": 18.2, "1e20 per cm³": 15.5, "1e21 per cm³": 8.92}, "defects_per_cm3_that_lower_it_by": {"a tenth": 4.8e+19, "half": 8.7e+20}, "with_1e20_defects_per_cm3": {"fall_at_300_K_percent": 17, "added_thermal_resistivity_at_300_K_m_K_per_kW": 11, "conductivity_at_300_K_with_part_of_the_scattering_W_per_m_K": {"the change of mass alone": 17.3, "the change of the bonds alone": 16.0}, "other_conductivities_W_per_m_K": {"at 200 K": {"pure": 30.5, "with_defects": 23.3}, "at 400 K": {"pure": 13.2, "with_defects": 11.5}, "at 600 K": {"pure": 7.96, "with_defects": 7.29}, "with boundaries that limit free paths to 20 nm, at 300 K": {"pure": 3.87, "with_defects": 3.25}, "with boundaries that limit free paths to 100 nm, at 300 K": {"pure": 7.84, "with_defects": 6.28}, "with boundaries that limit free paths to 1000 nm, at 300 K": {"pure": 13.8, "with_defects": 11.0}}, "below_which_half_of_the_heat_is_carried_by_relaxation_times_at_300_K": {"frequency_THz": {"pure": 1.2}, "free_path_nm": {"pure": 190}}, "mean_scattering_rates_of_phonons_at_300_K_per_ns": {"0.5 THz": {"by_the_defects": 0.04, "by_their_mass_alone": 0.018, "by_their_bonds_alone": 0.02, "in_the_pure_crystal": 3.9}, "1 THz": {"by_the_defects": 0.95, "by_their_mass_alone": 0.33, "by_their_bonds_alone": 0.57, "in_the_pure_crystal": 8.0}, "1.5 THz": {"by_the_defects": 8.1, "by_their_mass_alone": 2.2, "by_their_bonds_alone": 6.8, "in_the_pure_crystal": 42}, "2 THz": {"by_the_defects": 45, "by_their_mass_alone": 11, "by_their_bonds_alone": 44, "in_the_pure_crystal": 100}}}, "lowest_resonance": {"frequency_THz": 2.8}, "the_guest's_neighbours": [{"to": "4 Zn", "distance_Å": 1.96, "stretching_constant_eV_per_Å2": 7.2}], "Se's_neighbours_in_the_pure_crystal": [{"to": "4 Zn", "distance_Å": 2.44, "stretching_constant_eV_per_Å2": 4.1}], "principal_stiffnesses_against_moving_that_atom_alone_eV_per_Å2": {"N": [14.2, 14.2, 14.2], "Se in the pure crystal": [8.8, 8.8, 8.8]}}}, "agreement": "At 300 K, 1e20 of these defects per cm³ lower the mean conductivity by 19% in r²SCAN, 19% in HSE06 and 17% in PBEsol. So the methods roughly agree on the added resistivity, whose largest value is 1.21 times the smallest. Beside that of the Se that it replaces, the guest's mean stiffness is 66% higher in r²SCAN, 69% higher in HSE06 and 63% higher in PBEsol. In every method the change of the bonds alone scatters more than that of mass. The lowest resonance is at 2.9 THz in r²SCAN, 2.9 THz in HSE06 and 2.8 THz in PBEsol.", "structure": {"host": {"cell_in_Å": {"r²SCAN": {"a": 5.667}, "HSE06": {"a": 5.701}, "PBEsol": {"a": 5.64}}, "sites_in_r²SCAN": [["Zn", "4a", 0.0, 0.0, 0.0], ["Se", "4c", 0.25, 0.25, 0.25]], "starting_structure": "a measured one from the Crystallography Open Database"}, "the_guest's_place_in_r²SCAN_as_fractions_of_the_cell": [0.25, 0.25, 0.25], "nearby_atoms_in_r²SCAN_in_Å_from_the_guest_with_x_along_a_and_y_in_the_plane_of_a_and_b": [["N", 0.0, 0.0, 0.0], ["Zn", -1.13, -1.13, -1.13], ["Zn", 1.13, 1.13, -1.13], ["Zn", 1.13, -1.13, 1.13], ["Zn", -1.13, 1.13, 1.13], ["Se", 2.76, 2.76, -0.02], ["Se", -2.76, -2.76, -0.02], ["Se", -2.76, -0.02, -2.76], ["Se", 0.02, 2.76, -2.76], ["Se", 2.76, -0.02, 2.76], ["Se", 0.02, -2.76, 2.76], ["Se", 2.76, -2.76, 0.02], ["Se", -0.02, -2.76, -2.76], ["Se", 2.76, 0.02, -2.76], ["Se", -2.76, 2.76, 0.02], ["Se", -2.76, 0.02, 2.76], ["Se", -0.02, 2.76, 2.76]]}, "notes": {"on all the methods": ["These values are for this defect alone, spread at random, with no clusters or precipitates. The higher concentrations may be far more than the crystal can dissolve.", "A charged defect comes with free carriers or with other defects that balance its charge, and their own scattering is left out, as is any heat that carriers conduct. For a shallow dopant, the free carriers can scatter more than the dopant does.", "The charge's pull on the ions is included only within the supercell. In 16 tests in r²SCAN, carrying it on to 11 Å by Coulomb's law typically raised the added resistivity by about 10% (from −4 to +21%), so it's probably a little low here, unless other charges screen that pull. The rates at the lowest frequencies typically rose by half, and at most nearly threefold, while some others fell. In 56 more tests it moved the lowest resonance by over 10% in about a tenth, and at most by a factor of two.", "Spin–orbit coupling is left out.", "In r²SCAN, the added resistivity at 1e20 per cm³ changes by 1.7% without the finest mesh of wavevectors, by relaxation times.", "The pure crystal's own force constants and scattering rates were calculated once beforehand, in 722 core-hours, which the runs below leave out.", "VASP prints its BRMIX warning once in a charged cell's first, rough run, since that starts from neutral atoms' density. That one is harmless."]}, "run_times": ["r²SCAN relaxation in VASP, 3 runs (64 to 216 atoms): 1,181 to 4,474 s each on 32 vCPUs (AMD EPYC, Intel Xeon).", "r²SCAN relaxation in VASP (64 atoms): 231 s on 16 vCPUs (Intel Xeon).", "r²SCAN force constants in VASP, 2 runs (64 atoms): 896 to 1,724 s each on 16 vCPUs (AMD EPYC, Intel Xeon).", "the change in the force constants, and the supercell's stability, 8 runs: 1 to 2 s each on 4 vCPUs (AMD EPYC, Intel Xeon).", "r²SCAN force constants in VASP, 3 runs (216 atoms): 6,526 to 9,557 s each on 32 vCPUs (AMD EPYC, Intel Xeon).", "the T-matrix, and the Boltzmann equation in phono3py, 3 runs: 346 to 398 s each on 16 vCPUs (AMD EPYC, Intel Xeon).", "the scattering's phase shifts, for any resonances, 3 runs: 110 to 123 s each on 16 vCPUs (Intel Xeon).", "HSE06 relaxation in VASP (64 atoms): 783 s on 32 vCPUs (AMD EPYC).", "HSE06 force constants in VASP, 3 runs (64 atoms): 1,268 to 2,042 s each on 32 vCPUs (AMD EPYC).", "PBEsol relaxation in VASP (64 atoms): 189 s on 16 vCPUs (AMD EPYC).", "PBEsol force constants in VASP (64 atoms): 948 s on 16 vCPUs (Intel Xeon)."]}